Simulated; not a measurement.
{"material": "amorphous Si₁O₁.₇₁N₀.₁₉ on GaN", "family": "amorphous insulators on GaN and silicon carbide", "design": {"channel": "GaN", "host": "Si", "guest": "Si", "share": 0.1, "nitrogen": 0.1}, "what": "one periodic stack of amorphous Si₁O₁.₇₁N₀.₁₉ and GaN(0001), with two interfaces", "formula": "Ga120H18N130O80Si43", "method": "Quenched from the melt with the learned potential PET-MAD, and partly relaxed in r²SCAN with the channel's inner planes held. The barriers use this stack's line-up, HSE06 edges for the channel, and dielectric-dependent PBE0 edges for the vibrating glass. The channel is two mirrored halves, whose backs are capped with hydrogen and face each other across a gap.", "check_against_measurements": {"summary": "Barriers for holes were compared with 18 photoemission values from three groups, mostly of simple oxides on GaN. A change of insulator within one group's values was 0.63 eV off, against 1.03 eV for predicting no change, but among the metal oxides alone it was hardly better than predicting no change. Barriers for electrons failed the same check (1.6 eV off, no better than no change), and oxynitrides, the interface's own dipole and the other properties are unchecked.", "properties": {"barrier for holes": {"bar": "missed, with an error in a change of 0.63 eV, where 0.5 was allowed and predicting no change gives 1.03", "least_change_taken_as_resolved": "0.65 eV"}}, "failed": {"barrier for electrons": "an error in a change of 1.63 eV, against a bar of 0.50 and 1.60 for predicting no change"}}, "known_limit": "Against 12 measured cases on GaN and SiC, ten of this method's conduction edges were within about 0.8 eV, as often high as low. MgO's was about 3 eV too low, and that of an oxide of Al and Ti 1.5 eV too high. So a change in the barrier for electrons between insulators was no better than predicting none.", "caveats": ["By our own rule, a cell is partly crystallised if its cations' strongest Bragg peak is over half a perfect crystal's. Glassy ones have 0.15 to 0.4 of it, and some lie between.", "The hybrid's gaps of these glasses can miss those of real films by about 2 eV either way. Silica's is 9.9 eV against a measured 8.9 (Afanas'ev and Stesmans, 2000), and MgO's barriers on GaN are 2.3 eV for holes and 0.1 for electrons, against a measured 1.2 and 2.8 (Supardan and colleagues, 2019)."], "against_photoemission": "This very pair wasn't compared. In the check's SiO₂ on GaN, the barrier for holes is within 0.1 eV of the median of 2 series of measurements (whose values span 1.2 eV). Nitrogen moves the valence edge, and this design may miss by another amount.", "quench_ps": 13.8, "partly_crystallised": false, "strongest_bragg_peak_of_the_cations": 0.202, "barriers_ev": {"electrons": 3.581, "holes": 1.811}, "r2scan_gap_at_one_k_point_ev": 0.888, "largest_force_left_ev_angstrom": 0.052, "structure_from_learned_potential": {"lattice_angstrom": [[9.567, 5.524, 0.0], [-9.567, 5.524, 0.0], [0.0, 0.0, 47.164]], "sites_fractional": [["Ga", 0.0152, 0.5029, 0.5968], ["Ga", 0.1672, 0.8344, 0.597], ["Ga", 0.0115, 0.0012, 0.599], ["Ga", 0.1692, 0.3298, 0.5944], ["Ga", 0.3374, 0.6737, 0.5946], ["Ga", 0.3294, 0.1578, 0.5929], ["Ga", 0.5007, 0.4978, 0.5939], ["Ga", 0.672, 0.8283, 0.5968], ["Ga", 0.511, 0.0006, 0.5949], ["Ga", 0.6746, 0.3381, 0.5932], ["Ga", 0.8411, 0.6659, 0.5931], ["Ga", 0.8373, 0.1657, 0.5886], ["N", 0.173, 0.6709, 0.5808], ["N", 0.3411, 0.9939, 0.5815], ["N", 0.166, 0.165, 0.58], ["N", 0.3335, 0.5031, 0.5821], ["N", 0.509, 0.832, 0.5819], ["N", 0.5006, 0.3282, 0.5815], ["N", 0.6708, 0.6624, 0.5809], ["N", 0.838, 0.9983, 0.5828], ["N", 0.6718, 0.1693, 0.5808], ["N", 0.8473, 0.5033, 0.581], ["N", 0.0045, 0.8357, 0.5815], ["N", 0.0026, 0.3334, 0.5807], ["Ga", 0.1673, 0.6676, 0.5401], ["Ga", 0.3336, 0.9978, 0.5401], ["Ga", 0.1653, 0.1657, 0.5395], ["Ga", 0.333, 0.5008, 0.5401], ["Ga", 0.5012, 0.8327, 0.5402], ["Ga", 0.4995, 0.3323, 0.5398], ["Ga", 0.6673, 0.6663, 0.5398], ["Ga", 0.8344, 0.9977, 0.5403], ["Ga", 0.6659, 0.1667, 0.539], ["Ga", 0.8365, 0.5014, 0.5398], ["Ga", 0.0016, 0.8346, 0.5403], ["Ga", 0.0016, 0.3353, 0.5393], ["N", 0.0, 0.5, 0.5263], ["N", 0.1667, 0.8333, 0.5263], ["N", 0.0, 0.0, 0.5263], ["N", 0.1667, 0.3333, 0.5263], ["N", 0.3333, 0.6667, 0.5263], ["N", 0.3333, 0.1667, 0.5263], ["N", 0.5, 0.5, 0.5263], ["N", 0.6667, 0.8333, 0.5263], ["N", 0.5, 0.0, 0.5263], ["N", 0.6667, 0.3333, 0.5263], ["N", 0.8333, 0.6667, 0.5263], ["N", 0.8333, 0.1667, 0.5263], ["Ga", 0.0, 0.5, 0.4848], ["Ga", 0.1667, 0.8333, 0.4848], ["Ga", 0.0, 0.0, 0.4848], ["Ga", 0.1667, 0.3333, 0.4848], ["Ga", 0.3333, 0.6667, 0.4848], ["Ga", 0.3333, 0.1667, 0.4848], ["Ga", 0.5, 0.5, 0.4848], ["Ga", 0.6667, 0.8333, 0.4848], ["Ga", 0.5, 0.0, 0.4848], ["Ga", 0.6667, 0.3333, 0.4848], ["Ga", 0.8333, 0.6667, 0.4848], ["Ga", 0.8333, 0.1667, 0.4848], ["N", 0.1667, 0.6667, 0.4712], ["N", 0.3333, 1.0, 0.4712], ["N", 0.1667, 0.1667, 0.4712], ["N", 0.3333, 0.5, 0.4712], ["N", 0.5, 0.8333, 0.4712], ["N", 0.5, 0.3333, 0.4712], ["N", 0.6667, 0.6667, 0.4712], ["N", 0.8333, 1.0, 0.4712], ["N", 0.6667, 0.1667, 0.4712], ["N", 0.8333, 0.5, 0.4712], ["N", 0.0, 0.8333, 0.4712], ["N", 1.0, 0.3333, 0.4712], ["Ga", 0.1667, 0.6667, 0.4297], ["Ga", 0.3333, 1.0, 0.4297], ["Ga", 0.1667, 0.1667, 0.4297], ["Ga", 0.3333, 0.5, 0.4297], ["Ga", 0.5, 0.8333, 0.4297], ["Ga", 0.5, 0.3333, 0.4297], ["Ga", 0.6667, 0.6667, 0.4297], ["Ga", 0.8333, 1.0, 0.4297], ["Ga", 0.6667, 0.1667, 0.4297], ["Ga", 0.8333, 0.5, 0.4297], ["Ga", 0.0, 0.8333, 0.4297], ["Ga", 1.0, 0.3333, 0.4297], ["N", 0.0, 0.5, 0.4161], ["N", 0.1667, 0.8333, 0.4161], ["N", 0.0, 0.0, 0.4161], ["N", 0.1667, 0.3333, 0.4161], ["N", 0.3333, 0.6667, 0.4161], ["N", 0.3333, 0.1667, 0.4161], ["N", 0.5, 0.5, 0.4161], ["N", 0.6667, 0.8333, 0.4161], ["N", 0.5, 0.0, 0.4161], ["N", 0.6667, 0.3333, 0.4161], ["N", 0.8333, 0.6667, 0.4161], ["N", 0.8333, 0.1667, 0.4161], ["Ga", 0.0, 0.5, 0.3746], ["Ga", 0.1667, 0.8333, 0.3746], ["Ga", 0.0, 0.0, 0.3746], ["Ga", 0.1667, 0.3333, 0.3746], ["Ga", 0.3333, 0.6667, 0.3746], ["Ga", 0.3333, 0.1667, 0.3746], ["Ga", 0.5, 0.5, 0.3746], ["Ga", 0.6667, 0.8333, 0.3746], ["Ga", 0.5, 0.0, 0.3746], ["Ga", 0.6667, 0.3333, 0.3746], ["Ga", 0.8333, 0.6667, 0.3746], ["Ga", 0.8333, 0.1667, 0.3746], ["N", 0.1667, 0.6667, 0.3611], ["N", 0.3333, 1.0, 0.3611], ["N", 0.1667, 0.1667, 0.3611], ["N", 0.3333, 0.5, 0.3611], ["N", 0.5, 0.8333, 0.3611], ["N", 0.5, 0.3333, 0.3611], ["N", 0.6667, 0.6667, 0.3611], ["N", 0.8333, 1.0, 0.3611], ["N", 0.6667, 0.1667, 0.3611], ["N", 0.8333, 0.5, 0.3611], ["N", 0.0, 0.8333, 0.3611], ["N", 1.0, 0.3333, 0.3611], ["H", 0.3333, 1.0, 0.3394], ["H", 0.1667, 0.1667, 0.3394], ["H", 0.3333, 0.5, 0.3394], ["H", 0.5, 0.8333, 0.3394], ["H", 0.6667, 0.6667, 0.3394], ["H", 0.6667, 0.1667, 0.3394], ["H", 0.8333, 0.5, 0.3394], ["H", 0.0, 0.8333, 0.3394], ["H", 1.0, 0.3333, 0.3394], ["Ga", 0.9954, 0.4916, 0.0001], ["Ga", 0.16, 0.8319, 0.0044], ["Ga", 0.0037, 0.0053, 0.0006], ["Ga", 0.1561, 0.3256, 0.0025], ["Ga", 0.3377, 0.6737, 0.9991], ["Ga", 0.3341, 0.1663, 0.0062], ["Ga", 0.497, 0.5, 0.9999], ["Ga", 0.6648, 0.8306, 0.0006], ["Ga", 0.4986, 0.0022, 1.0], ["Ga", 0.6718, 0.3359, 0.997], ["Ga", 0.8345, 0.6691, 0.0004], ["Ga", 0.8254, 0.1616, 0.9934], ["N", 0.1625, 0.6636, 0.0113], ["N", 0.3282, 0.9961, 0.0142], ["N", 0.1703, 0.1682, 0.0157], ["N", 0.3269, 0.4996, 0.0127], ["N", 0.5011, 0.8381, 0.0148], ["N", 0.5037, 0.3332, 0.0126], ["N", 0.665, 0.6628, 0.014], ["N", 0.8334, 0.0025, 0.0114], ["N", 0.6668, 0.1691, 0.0128], ["N", 0.8354, 0.502, 0.0131], ["N", 0.9985, 0.835, 0.0159], ["N", 0.9891, 0.3281, 0.0144], ["Ga", 0.1661, 0.6647, 0.0549], ["Ga", 0.334, 0.9991, 0.0563], ["Ga", 0.166, 0.1665, 0.0566], ["Ga", 0.3327, 0.5003, 0.0546], ["Ga", 0.5008, 0.8344, 0.0553], ["Ga", 0.5032, 0.3351, 0.0551], ["Ga", 0.6669, 0.6666, 0.055], ["Ga", 0.833, 0.0019, 0.0538], ["Ga", 0.6685, 0.168, 0.0538], ["Ga", 0.8335, 0.5001, 0.0546], ["Ga", 0.9988, 0.8334, 0.0563], ["Ga", 0.9967, 0.3317, 0.0551], ["N", 0.0, 0.5, 0.0686], ["N", 0.1667, 0.8333, 0.0686], ["N", 0.0, 0.0, 0.0686], ["N", 0.1667, 0.3333, 0.0686], ["N", 0.3333, 0.6667, 0.0686], ["N", 0.3333, 0.1667, 0.0686], ["N", 0.5, 0.5, 0.0686], ["N", 0.6667, 0.8333, 0.0686], ["N", 0.5, 0.0, 0.0686], ["N", 0.6667, 0.3333, 0.0686], ["N", 0.8333, 0.6667, 0.0686], ["N", 0.8333, 0.1667, 0.0686], ["Ga", 0.0, 0.5, 0.1101], ["Ga", 0.1667, 0.8333, 0.1101], ["Ga", 0.0, 0.0, 0.1101], ["Ga", 0.1667, 0.3333, 0.1101], ["Ga", 0.3333, 0.6667, 0.1101], ["Ga", 0.3333, 0.1667, 0.1101], ["Ga", 0.5, 0.5, 0.1101], ["Ga", 0.6667, 0.8333, 0.1101], ["Ga", 0.5, 0.0, 0.1101], ["Ga", 0.6667, 0.3333, 0.1101], ["Ga", 0.8333, 0.6667, 0.1101], ["Ga", 0.8333, 0.1667, 0.1101], ["N", 0.1667, 0.6667, 0.1237], ["N", 0.3333, 1.0, 0.1237], ["N", 0.1667, 0.1667, 0.1237], ["N", 0.3333, 0.5, 0.1237], ["N", 0.5, 0.8333, 0.1237], ["N", 0.5, 0.3333, 0.1237], ["N", 0.6667, 0.6667, 0.1237], ["N", 0.8333, 1.0, 0.1237], ["N", 0.6667, 0.1667, 0.1237], ["N", 0.8333, 0.5, 0.1237], ["N", 0.0, 0.8333, 0.1237], ["N", 1.0, 0.3333, 0.1237], ["Ga", 0.1667, 0.6667, 0.1652], ["Ga", 0.3333, 1.0, 0.1652], ["Ga", 0.1667, 0.1667, 0.1652], ["Ga", 0.3333, 0.5, 0.1652], ["Ga", 0.5, 0.8333, 0.1652], ["Ga", 0.5, 0.3333, 0.1652], ["Ga", 0.6667, 0.6667, 0.1652], ["Ga", 0.8333, 1.0, 0.1652], ["Ga", 0.6667, 0.1667, 0.1652], ["Ga", 0.8333, 0.5, 0.1652], ["Ga", 0.0, 0.8333, 0.1652], ["Ga", 1.0, 0.3333, 0.1652], ["N", 0.0, 0.5, 0.1788], ["N", 0.1667, 0.8333, 0.1788], ["N", 0.0, 0.0, 0.1788], ["N", 0.1667, 0.3333, 0.1788], ["N", 0.3333, 0.6667, 0.1788], ["N", 0.3333, 0.1667, 0.1788], ["N", 0.5, 0.5, 0.1788], ["N", 0.6667, 0.8333, 0.1788], ["N", 0.5, 0.0, 0.1788], ["N", 0.6667, 0.3333, 0.1788], ["N", 0.8333, 0.6667, 0.1788], ["N", 0.8333, 0.1667, 0.1788], ["Ga", 0.0, 0.5, 0.2203], ["Ga", 0.1667, 0.8333, 0.2203], ["Ga", 0.0, 0.0, 0.2203], ["Ga", 0.1667, 0.3333, 0.2203], ["Ga", 0.3333, 0.6667, 0.2203], ["Ga", 0.3333, 0.1667, 0.2203], ["Ga", 0.5, 0.5, 0.2203], ["Ga", 0.6667, 0.8333, 0.2203], ["Ga", 0.5, 0.0, 0.2203], ["Ga", 0.6667, 0.3333, 0.2203], ["Ga", 0.8333, 0.6667, 0.2203], ["Ga", 0.8333, 0.1667, 0.2203], ["N", 0.1667, 0.6667, 0.2338], ["N", 0.3333, 1.0, 0.2338], ["N", 0.1667, 0.1667, 0.2338], ["N", 0.3333, 0.5, 0.2338], ["N", 0.5, 0.8333, 0.2338], ["N", 0.5, 0.3333, 0.2338], ["N", 0.6667, 0.6667, 0.2338], ["N", 0.8333, 1.0, 0.2338], ["N", 0.6667, 0.1667, 0.2338], ["N", 0.8333, 0.5, 0.2338], ["N", 0.0, 0.8333, 0.2338], ["N", 1.0, 0.3333, 0.2338], ["H", 0.3333, 1.0, 0.2555], ["H", 0.1667, 0.1667, 0.2555], ["H", 0.3333, 0.5, 0.2555], ["H", 0.5, 0.8333, 0.2555], ["H", 0.6667, 0.6667, 0.2555], ["H", 0.6667, 0.1667, 0.2555], ["H", 0.8333, 0.5, 0.2555], ["H", 0.0, 0.8333, 0.2555], ["H", 1.0, 0.3333, 0.2555], ["O", 0.0212, 0.2637, 0.9144], ["Si", 0.1579, 0.3123, 0.8445], ["O", 0.6493, 0.2101, 0.7488], ["O", 0.1428, 0.8361, 0.9443], ["O", 0.388, 0.3901, 0.6831], ["O", 0.5587, 0.9199, 0.9266], ["O", 0.0552, 0.6057, 0.9154], ["O", 0.9349, 0.866, 0.9185], ["O", 0.5954, 0.3043, 0.7969], ["O", 0.9898, 0.7508, 0.7632], ["O", 0.063, 0.9931, 0.9657], ["O", 0.4718, 0.4816, 0.6314], ["Si", 0.3, 0.4449, 0.6993], ["O", 0.0549, 0.5685, 0.7501], ["Si", 0.8173, 0.8011, 0.6474], ["O", 0.9423, 0.578, 0.8652], ["O", 0.7606, 0.0464, 0.8261], ["Si", 0.2179, 0.6493, 0.7615], ["O", 0.5593, 0.151, 0.9125], ["Si", 0.6584, 0.644, 0.8103], ["Si", 0.9696, 0.8151, 0.7919], ["O", 0.2032, 0.1073, 0.6794], ["O", 0.5885, 0.1075, 0.8581], ["Si", 0.7432, 0.191, 0.7249], ["N", 0.0307, 0.3391, 0.8591], ["Si", 0.3955, 0.4866, 0.9358], ["O", 0.4785, 0.0478, 0.9638], ["Si", 0.4199, 0.3869, 0.8785], ["Si", 0.3379, 0.7298, 0.7019], ["Si", 0.6319, 0.334, 0.763], ["O", 0.6856, 0.1912, 0.6922], ["Si", 0.8907, 0.7898, 0.7116], ["Si", 0.9072, 0.5313, 0.8982], ["O", 0.5052, 0.5441, 0.7942], ["O", 0.804, 0.1092, 0.8809], ["Si", 0.89, 0.6595, 0.8444], ["O", 0.823, 0.6526, 0.6354], ["O", 0.6404, 0.4811, 0.6714], ["O", 0.8006, 0.7635, 0.7935], ["O", 0.0922, 0.5553, 0.8251], ["O", 0.5742, 0.8652, 0.8655], ["Si", 0.0792, 0.3642, 0.6517], ["O", 0.2237, 0.0576, 0.6243], ["N", 0.0985, 0.5094, 0.6339], ["O", 0.3408, 0.9762, 0.6629], ["O", 0.0248, 0.1054, 0.7203], ["N", 0.8474, 0.3595, 0.9059], ["Si", 0.2696, 0.8852, 0.873], ["O", 0.7663, 0.0623, 0.7335], ["O", 0.4669, 0.8633, 0.6858], ["Si", 0.3283, 0.4583, 0.7921], ["O", 0.0688, 0.1678, 0.8234], ["O", 0.7305, 0.3892, 0.9595], ["Si", 0.4854, 0.3995, 0.6577], ["Si", 0.9235, 0.2686, 0.889], ["O", 0.4801, 0.5489, 0.8679], ["O", 0.8685, 0.6357, 0.7187], ["Si", 0.8431, 0.323, 0.6835], ["O", 0.5601, 0.01, 0.6329], ["O", 0.2876, 0.3766, 0.7302], ["O", 0.8079, 0.5967, 0.9064], ["Si", 0.8313, 0.7499, 0.8965], ["O", 0.639, 0.7997, 0.9632], ["Si", 0.8847, 0.1449, 0.8039], ["O", 0.1177, 0.8352, 0.8877], ["Si", 0.6809, 0.0298, 0.8574], ["N", 0.9396, 0.0809, 0.7761], ["O", 0.4724, 0.4683, 0.9626], ["O", 0.0942, 0.9806, 0.7918], ["O", 0.2369, 0.4494, 0.9441], ["O", 0.3677, 0.735, 0.9627], ["O", 0.4639, 0.6434, 0.9232], ["Si", 0.2971, 0.0914, 0.655], ["O", 0.3134, 0.8168, 0.9001], ["O", 0.6889, 0.7533, 0.8934], ["O", 0.1086, 0.7578, 0.6331], ["Si", 0.5129, 0.1624, 0.8804], ["Si", 0.9993, 0.8509, 0.9484], ["Si", 0.1738, 0.6724, 0.648], ["Si", 0.334, 0.2805, 0.7477], ["O", 0.1571, 0.4002, 0.6824], ["N", 0.0116, 0.7408, 0.8188], ["O", 0.1978, 0.6835, 0.6824], ["O", 0.3092, 0.7487, 0.7349], ["O", 0.1258, 0.2783, 0.6315], ["O", 0.059, 0.8908, 0.7103], ["Si", 0.5887, 0.0686, 0.939], ["Si", 0.075, 0.3351, 0.945], ["O", 0.3502, 0.0524, 0.8737], ["O", 0.6359, 0.7353, 0.8336], ["O", 0.7199, 0.3742, 0.6303], ["O", 0.9508, 0.9344, 0.6349], ["O", 0.2331, 0.7502, 0.7881], ["O", 0.9854, 0.4156, 0.9572], ["Si", 0.4417, 0.9134, 0.6549], ["O", 0.4409, 0.2391, 0.6502], ["O", 0.6779, 0.7916, 0.6347], ["O", 0.8192, 0.7857, 0.6814], ["O", 0.783, 0.477, 0.7622], ["Si", 0.9647, 0.3952, 0.8301], ["N", 0.7584, 0.1615, 0.9528], ["Si", 0.8883, 0.0261, 0.7414], ["O", 0.0556, 0.2293, 0.97], ["Si", 0.9266, 0.6008, 0.7477], ["O", 0.9136, 0.2688, 0.6604], ["O", 0.5026, 0.3422, 0.7488], ["O", 0.2649, 0.2906, 0.8643], ["Si", 0.1624, 0.7708, 0.9151], ["O", 0.2662, 0.8194, 0.8423], ["O", 0.5197, 0.3141, 0.8724], ["Si", 0.1382, 0.0584, 0.7105], ["Si", 0.5081, 0.7768, 0.944], ["O", 0.8938, 0.3323, 0.717], ["O", 0.3946, 0.3809, 0.912], ["O", 0.8793, 0.7749, 0.8633], ["Si", 0.7683, 0.4981, 0.6525], ["O", 0.2619, 0.1247, 0.7343], ["N", 0.2634, 0.2804, 0.7806], ["O", 0.8849, 0.7102, 0.9637], ["O", 0.8717, 0.4768, 0.6738], ["Si", 0.5872, 0.7218, 0.8664], ["Si", 0.1545, 0.7173, 0.8186], ["Si", 0.7006, 0.3904, 0.8224], ["O", 0.3433, 0.7594, 0.636], ["N", 0.801, 0.3506, 0.8388], ["Si", 0.1057, 0.1332, 0.7908], ["O", 0.2792, 0.5479, 0.7722], ["N", 0.7253, 0.5509, 0.8277], ["Si", 0.8185, 0.3301, 0.9431], ["N", 0.9492, 0.3108, 0.7996], ["O", 0.8315, 0.86, 0.7347], ["O", 0.3824, 0.6115, 0.7022], ["O", 0.261, 0.4392, 0.8233]]}, "structure_after_r2scan": {"lattice_angstrom": [[9.567, 5.524, 0.0], [-9.567, 5.524, 0.0], [0.0, 0.0, 47.164]], "sites_fractional": [["Ga", 0.0138, 0.5027, 0.5967], ["Ga", 0.1643, 0.8345, 0.5973], ["Ga", 0.0103, 0.999, 0.5997], ["Ga", 0.1671, 0.3295, 0.5944], ["Ga", 0.3353, 0.6735, 0.5946], ["Ga", 0.327, 0.1567, 0.5934], ["Ga", 0.4991, 0.4979, 0.5936], ["Ga", 0.6701, 0.8279, 0.5968], ["Ga", 0.5091, 0.0002, 0.5952], ["Ga", 0.6719, 0.3366, 0.593], ["Ga", 0.8386, 0.6648, 0.5937], ["Ga", 0.8363, 0.1654, 0.5893], ["N", 0.1715, 0.6709, 0.5807], ["N", 0.3398, 0.994, 0.5816], ["N", 0.1651, 0.1652, 0.5801], ["N", 0.3317, 0.5027, 0.582], ["N", 0.5073, 0.8321, 0.582], ["N", 0.4981, 0.3276, 0.5814], ["N", 0.6697, 0.6623, 0.5809], ["N", 0.8369, 0.998, 0.5829], ["N", 0.6704, 0.1682, 0.5808], ["N", 0.8451, 0.5026, 0.5812], ["N", 0.0015, 0.8337, 0.5815], ["N", 0.0012, 0.3332, 0.5807], ["Ga", 0.1672, 0.6678, 0.5401], ["Ga", 0.3335, 0.9979, 0.5403], ["Ga", 0.1653, 0.1657, 0.5397], ["Ga", 0.3326, 0.5007, 0.5402], ["Ga", 0.501, 0.8328, 0.5403], ["Ga", 0.4989, 0.3322, 0.5399], ["Ga", 0.6674, 0.6664, 0.5399], ["Ga", 0.8345, 0.9979, 0.5405], ["Ga", 0.6659, 0.1665, 0.5392], ["Ga", 0.8364, 0.5016, 0.54], ["Ga", 0.001, 0.8342, 0.5405], ["Ga", 0.0012, 0.3351, 0.5393], ["N", 0.0, 0.5, 0.5263], ["N", 0.1667, 0.8333, 0.5263], ["N", 0.0, 0.0, 0.5263], ["N", 0.1667, 0.3333, 0.5263], ["N", 0.3333, 0.6667, 0.5263], ["N", 0.3333, 0.1667, 0.5263], ["N", 0.5, 0.5, 0.5263], ["N", 0.6667, 0.8333, 0.5263], ["N", 0.5, 0.0, 0.5263], ["N", 0.6667, 0.3333, 0.5263], ["N", 0.8333, 0.6667, 0.5263], ["N", 0.8333, 0.1667, 0.5263], ["Ga", 0.0, 0.5, 0.4848], ["Ga", 0.1667, 0.8333, 0.4848], ["Ga", 0.0, 0.0, 0.4848], ["Ga", 0.1667, 0.3333, 0.4848], ["Ga", 0.3333, 0.6667, 0.4848], ["Ga", 0.3333, 0.1667, 0.4848], ["Ga", 0.5, 0.5, 0.4848], ["Ga", 0.6667, 0.8333, 0.4848], ["Ga", 0.5, 0.0, 0.4848], ["Ga", 0.6667, 0.3333, 0.4848], ["Ga", 0.8333, 0.6667, 0.4848], ["Ga", 0.8333, 0.1667, 0.4848], ["N", 0.1667, 0.6667, 0.4712], ["N", 0.3333, 1.0, 0.4712], ["N", 0.1667, 0.1667, 0.4712], ["N", 0.3333, 0.5, 0.4712], ["N", 0.5, 0.8333, 0.4712], ["N", 0.5, 0.3333, 0.4712], ["N", 0.6667, 0.6667, 0.4712], ["N", 0.8333, 1.0, 0.4712], ["N", 0.6667, 0.1667, 0.4712], ["N", 0.8333, 0.5, 0.4712], ["N", 0.0, 0.8333, 0.4712], ["N", 1.0, 0.3333, 0.4712], ["Ga", 0.1667, 0.6667, 0.4297], ["Ga", 0.3333, 1.0, 0.4297], ["Ga", 0.1667, 0.1667, 0.4297], ["Ga", 0.3333, 0.5, 0.4297], ["Ga", 0.5, 0.8333, 0.4297], ["Ga", 0.5, 0.3333, 0.4297], ["Ga", 0.6667, 0.6667, 0.4297], ["Ga", 0.8333, 1.0, 0.4297], ["Ga", 0.6667, 0.1667, 0.4297], ["Ga", 0.8333, 0.5, 0.4297], ["Ga", 0.0, 0.8333, 0.4297], ["Ga", 1.0, 0.3333, 0.4297], ["N", 0.0, 0.5, 0.4161], ["N", 0.1667, 0.8333, 0.4161], ["N", 0.0, 0.0, 0.4161], ["N", 0.1667, 0.3333, 0.4161], ["N", 0.3333, 0.6667, 0.4161], ["N", 0.3333, 0.1667, 0.4161], ["N", 0.5, 0.5, 0.4161], ["N", 0.6667, 0.8333, 0.4161], ["N", 0.5, 0.0, 0.4161], ["N", 0.6667, 0.3333, 0.4161], ["N", 0.8333, 0.6667, 0.4161], ["N", 0.8333, 0.1667, 0.4161], ["Ga", 0.0, 0.5, 0.3746], ["Ga", 0.1667, 0.8333, 0.3746], ["Ga", 0.0, 0.0, 0.3746], ["Ga", 0.1667, 0.3333, 0.3746], ["Ga", 0.3333, 0.6667, 0.3746], ["Ga", 0.3333, 0.1667, 0.3746], ["Ga", 0.5, 0.5, 0.3746], ["Ga", 0.6667, 0.8333, 0.3746], ["Ga", 0.5, 0.0, 0.3746], ["Ga", 0.6667, 0.3333, 0.3746], ["Ga", 0.8333, 0.6667, 0.3746], ["Ga", 0.8333, 0.1667, 0.3746], ["N", 0.1667, 0.6667, 0.3611], ["N", 0.3333, 1.0, 0.3611], ["N", 0.1667, 0.1667, 0.3611], ["N", 0.3333, 0.5, 0.3611], ["N", 0.5, 0.8333, 0.3611], ["N", 0.5, 0.3333, 0.3611], ["N", 0.6667, 0.6667, 0.3611], ["N", 0.8333, 1.0, 0.3611], ["N", 0.6667, 0.1667, 0.3611], ["N", 0.8333, 0.5, 0.3611], ["N", 0.0, 0.8333, 0.3611], ["N", 1.0, 0.3333, 0.3611], ["H", 0.3333, 1.0, 0.3394], ["H", 0.1667, 0.1667, 0.3394], ["H", 0.3333, 0.5, 0.3394], ["H", 0.5, 0.8333, 0.3394], ["H", 0.6667, 0.6667, 0.3394], ["H", 0.6667, 0.1667, 0.3394], ["H", 0.8333, 0.5, 0.3394], ["H", 0.0, 0.8333, 0.3394], ["H", 1.0, 0.3333, 0.3394], ["Ga", 0.9938, 0.4924, 0.9996], ["Ga", 0.1595, 0.8329, 0.0033], ["Ga", 0.0013, 0.0053, 0.0005], ["Ga", 0.1537, 0.3263, 0.002], ["Ga", 0.3361, 0.6746, 0.9991], ["Ga", 0.3332, 0.167, 0.0053], ["Ga", 0.4952, 0.5004, 0.9999], ["Ga", 0.6628, 0.8313, 0.0005], ["Ga", 0.498, 0.0035, 1.0], ["Ga", 0.6707, 0.3365, 0.997], ["Ga", 0.8328, 0.6694, 0.0002], ["Ga", 0.8252, 0.1628, 0.9928], ["N", 0.1613, 0.6645, 0.0115], ["N", 0.3272, 0.997, 0.0142], ["N", 0.1692, 0.169, 0.0152], ["N", 0.325, 0.4999, 0.0127], ["N", 0.4996, 0.8389, 0.0148], ["N", 0.5026, 0.3339, 0.0126], ["N", 0.6635, 0.6637, 0.0139], ["N", 0.8317, 0.003, 0.0115], ["N", 0.6666, 0.1701, 0.0128], ["N", 0.8345, 0.503, 0.0131], ["N", 0.9982, 0.8358, 0.0156], ["N", 0.988, 0.3295, 0.0144], ["Ga", 0.1657, 0.6649, 0.0546], ["Ga", 0.3336, 0.999, 0.056], ["Ga", 0.1661, 0.1668, 0.0562], ["Ga", 0.3322, 0.5002, 0.0545], ["Ga", 0.5006, 0.8346, 0.0552], ["Ga", 0.5029, 0.3349, 0.0549], ["Ga", 0.6667, 0.6667, 0.0549], ["Ga", 0.8325, 0.002, 0.0537], ["Ga", 0.6685, 0.1681, 0.0537], ["Ga", 0.8335, 0.5002, 0.0544], ["Ga", 0.999, 0.8334, 0.056], ["Ga", 0.9964, 0.3319, 0.0549], ["N", 0.0, 0.5, 0.0686], ["N", 0.1667, 0.8333, 0.0686], ["N", 0.0, 0.0, 0.0686], ["N", 0.1667, 0.3333, 0.0686], ["N", 0.3333, 0.6667, 0.0686], ["N", 0.3333, 0.1667, 0.0686], ["N", 0.5, 0.5, 0.0686], ["N", 0.6667, 0.8333, 0.0686], ["N", 0.5, 0.0, 0.0686], ["N", 0.6667, 0.3333, 0.0686], ["N", 0.8333, 0.6667, 0.0686], ["N", 0.8333, 0.1667, 0.0686], ["Ga", 0.0, 0.5, 0.1101], ["Ga", 0.1667, 0.8333, 0.1101], ["Ga", 0.0, 0.0, 0.1101], ["Ga", 0.1667, 0.3333, 0.1101], ["Ga", 0.3333, 0.6667, 0.1101], ["Ga", 0.3333, 0.1667, 0.1101], ["Ga", 0.5, 0.5, 0.1101], ["Ga", 0.6667, 0.8333, 0.1101], ["Ga", 0.5, 0.0, 0.1101], ["Ga", 0.6667, 0.3333, 0.1101], ["Ga", 0.8333, 0.6667, 0.1101], ["Ga", 0.8333, 0.1667, 0.1101], ["N", 0.1667, 0.6667, 0.1237], ["N", 0.3333, 1.0, 0.1237], ["N", 0.1667, 0.1667, 0.1237], ["N", 0.3333, 0.5, 0.1237], ["N", 0.5, 0.8333, 0.1237], ["N", 0.5, 0.3333, 0.1237], ["N", 0.6667, 0.6667, 0.1237], ["N", 0.8333, 1.0, 0.1237], ["N", 0.6667, 0.1667, 0.1237], ["N", 0.8333, 0.5, 0.1237], ["N", 0.0, 0.8333, 0.1237], ["N", 1.0, 0.3333, 0.1237], ["Ga", 0.1667, 0.6667, 0.1652], ["Ga", 0.3333, 1.0, 0.1652], ["Ga", 0.1667, 0.1667, 0.1652], ["Ga", 0.3333, 0.5, 0.1652], ["Ga", 0.5, 0.8333, 0.1652], ["Ga", 0.5, 0.3333, 0.1652], ["Ga", 0.6667, 0.6667, 0.1652], ["Ga", 0.8333, 1.0, 0.1652], ["Ga", 0.6667, 0.1667, 0.1652], ["Ga", 0.8333, 0.5, 0.1652], ["Ga", 0.0, 0.8333, 0.1652], ["Ga", 1.0, 0.3333, 0.1652], ["N", 0.0, 0.5, 0.1788], ["N", 0.1667, 0.8333, 0.1788], ["N", 0.0, 0.0, 0.1788], ["N", 0.1667, 0.3333, 0.1788], ["N", 0.3333, 0.6667, 0.1788], ["N", 0.3333, 0.1667, 0.1788], ["N", 0.5, 0.5, 0.1788], ["N", 0.6667, 0.8333, 0.1788], ["N", 0.5, 0.0, 0.1788], ["N", 0.6667, 0.3333, 0.1788], ["N", 0.8333, 0.6667, 0.1788], ["N", 0.8333, 0.1667, 0.1788], ["Ga", 0.0, 0.5, 0.2203], ["Ga", 0.1667, 0.8333, 0.2203], ["Ga", 0.0, 0.0, 0.2203], ["Ga", 0.1667, 0.3333, 0.2203], ["Ga", 0.3333, 0.6667, 0.2203], ["Ga", 0.3333, 0.1667, 0.2203], ["Ga", 0.5, 0.5, 0.2203], ["Ga", 0.6667, 0.8333, 0.2203], ["Ga", 0.5, 0.0, 0.2203], ["Ga", 0.6667, 0.3333, 0.2203], ["Ga", 0.8333, 0.6667, 0.2203], ["Ga", 0.8333, 0.1667, 0.2203], ["N", 0.1667, 0.6667, 0.2338], ["N", 0.3333, 1.0, 0.2338], ["N", 0.1667, 0.1667, 0.2338], ["N", 0.3333, 0.5, 0.2338], ["N", 0.5, 0.8333, 0.2338], ["N", 0.5, 0.3333, 0.2338], ["N", 0.6667, 0.6667, 0.2338], ["N", 0.8333, 1.0, 0.2338], ["N", 0.6667, 0.1667, 0.2338], ["N", 0.8333, 0.5, 0.2338], ["N", 0.0, 0.8333, 0.2338], ["N", 1.0, 0.3333, 0.2338], ["H", 0.3333, 1.0, 0.2555], ["H", 0.1667, 0.1667, 0.2555], ["H", 0.3333, 0.5, 0.2555], ["H", 0.5, 0.8333, 0.2555], ["H", 0.6667, 0.6667, 0.2555], ["H", 0.6667, 0.1667, 0.2555], ["H", 0.8333, 0.5, 0.2555], ["H", 0.0, 0.8333, 0.2555], ["H", 1.0, 0.3333, 0.2555], ["O", 0.0134, 0.2646, 0.9141], ["Si", 0.1524, 0.3092, 0.8444], ["O", 0.6407, 0.2081, 0.7481], ["O", 0.1357, 0.8388, 0.9441], ["O", 0.3729, 0.3837, 0.6815], ["O", 0.551, 0.9209, 0.9262], ["O", 0.0403, 0.609, 0.9158], ["O", 0.9238, 0.8624, 0.9181], ["O", 0.5891, 0.3017, 0.7967], ["O", 0.9794, 0.7472, 0.7628], ["O", 0.052, 0.9933, 0.965], ["O", 0.4728, 0.4881, 0.6312], ["Si", 0.2917, 0.4432, 0.6987], ["O", 0.0458, 0.5655, 0.7496], ["Si", 0.8048, 0.7949, 0.6478], ["O", 0.9349, 0.5811, 0.8652], ["O", 0.7456, 0.0479, 0.8248], ["Si", 0.208, 0.6463, 0.7616], ["O", 0.5537, 0.1537, 0.9127], ["Si", 0.6481, 0.6409, 0.8096], ["Si", 0.9595, 0.8134, 0.7913], ["O", 0.1877, 0.1036, 0.6781], ["O", 0.5807, 0.1112, 0.858], ["Si", 0.7333, 0.1863, 0.7243], ["N", 0.0256, 0.3384, 0.8587], ["Si", 0.3918, 0.4877, 0.9359], ["O", 0.4755, 0.0492, 0.964], ["Si", 0.4149, 0.3899, 0.8786], ["Si", 0.3299, 0.7279, 0.7018], ["Si", 0.6225, 0.331, 0.7627], ["O", 0.6766, 0.186, 0.6915], ["Si", 0.8803, 0.7865, 0.7116], ["Si", 0.8948, 0.5313, 0.8976], ["O", 0.4957, 0.5407, 0.7934], ["O", 0.7955, 0.1107, 0.8801], ["Si", 0.8801, 0.6587, 0.8439], ["O", 0.8091, 0.645, 0.6359], ["O", 0.6253, 0.4642, 0.6717], ["O", 0.7903, 0.7603, 0.7929], ["O", 0.0861, 0.5563, 0.8255], ["O", 0.5649, 0.8673, 0.8644], ["Si", 0.0724, 0.3612, 0.6516], ["O", 0.2061, 0.0409, 0.6231], ["N", 0.0953, 0.5076, 0.6338], ["O", 0.3321, 0.9776, 0.6628], ["O", 0.0138, 0.1029, 0.7201], ["N", 0.8411, 0.3609, 0.9056], ["Si", 0.2611, 0.8867, 0.8727], ["O", 0.7544, 0.0569, 0.7332], ["O", 0.4573, 0.8651, 0.6862], ["Si", 0.3186, 0.4554, 0.7919], ["O", 0.0735, 0.1642, 0.8245], ["O", 0.7282, 0.3909, 0.9597], ["Si", 0.4732, 0.395, 0.6567], ["Si", 0.9171, 0.2699, 0.8881], ["O", 0.4738, 0.5516, 0.8681], ["O", 0.8602, 0.6329, 0.7182], ["Si", 0.8347, 0.3171, 0.683], ["O", 0.5527, 0.0109, 0.6333], ["O", 0.2845, 0.3795, 0.7296], ["O", 0.7919, 0.5935, 0.9056], ["Si", 0.8187, 0.7484, 0.8958], ["O", 0.635, 0.8056, 0.9631], ["Si", 0.865, 0.145, 0.8017], ["O", 0.1096, 0.8395, 0.8873], ["Si", 0.6716, 0.0324, 0.8566], ["N", 0.9264, 0.078, 0.7761], ["O", 0.4689, 0.4699, 0.9627], ["O", 0.0822, 0.979, 0.7897], ["O", 0.2323, 0.4474, 0.9445], ["O", 0.3633, 0.7368, 0.9629], ["O", 0.459, 0.6445, 0.9237], ["Si", 0.2796, 0.0848, 0.6539], ["O", 0.3019, 0.8144, 0.8997], ["O", 0.6801, 0.7589, 0.8927], ["O", 0.0983, 0.7514, 0.6328], ["Si", 0.506, 0.1651, 0.8806], ["Si", 0.9902, 0.8507, 0.9478], ["Si", 0.1668, 0.6701, 0.648], ["Si", 0.324, 0.2782, 0.7473], ["O", 0.1458, 0.396, 0.6827], ["N", 0.0024, 0.741, 0.8185], ["O", 0.1895, 0.6818, 0.6823], ["O", 0.3011, 0.7436, 0.7348], ["O", 0.1211, 0.2765, 0.6314], ["O", 0.0483, 0.8889, 0.7094], ["Si", 0.5835, 0.0704, 0.9386], ["Si", 0.0694, 0.3347, 0.9446], ["O", 0.3436, 0.0536, 0.8745], ["O", 0.6247, 0.7332, 0.8326], ["O", 0.7101, 0.3679, 0.6302], ["O", 0.9393, 0.9259, 0.6349], ["O", 0.2223, 0.7489, 0.7877], ["O", 0.9817, 0.4166, 0.9571], ["Si", 0.4334, 0.9146, 0.6553], ["O", 0.4183, 0.2347, 0.6462], ["O", 0.6677, 0.7894, 0.6347], ["O", 0.8049, 0.7789, 0.6816], ["O", 0.7735, 0.4739, 0.7616], ["Si", 0.9592, 0.3943, 0.8297], ["N", 0.7535, 0.1632, 0.9526], ["Si", 0.8778, 0.0229, 0.7414], ["O", 0.047, 0.2287, 0.9699], ["Si", 0.9173, 0.5977, 0.7473], ["O", 0.9055, 0.2653, 0.6594], ["O", 0.4923, 0.338, 0.7488], ["O", 0.2601, 0.2926, 0.8651], ["Si", 0.1517, 0.7725, 0.9145], ["O", 0.2577, 0.8222, 0.8419], ["O", 0.5137, 0.3163, 0.8727], ["Si", 0.1267, 0.0567, 0.7098], ["Si", 0.5029, 0.7791, 0.9439], ["O", 0.8854, 0.3254, 0.7164], ["O", 0.3916, 0.3832, 0.9123], ["O", 0.8676, 0.7737, 0.8627], ["Si", 0.7566, 0.4903, 0.6527], ["O", 0.2536, 0.125, 0.7326], ["N", 0.2514, 0.2778, 0.7798], ["O", 0.8778, 0.7102, 0.9635], ["O", 0.8622, 0.4712, 0.6736], ["Si", 0.5789, 0.7245, 0.8654], ["Si", 0.1451, 0.7171, 0.8185], ["Si", 0.6968, 0.3903, 0.8217], ["O", 0.3365, 0.7614, 0.6362], ["N", 0.7965, 0.3519, 0.8385], ["Si", 0.0945, 0.1321, 0.7913], ["O", 0.2701, 0.5467, 0.7724], ["N", 0.7153, 0.5486, 0.8273], ["Si", 0.8145, 0.3317, 0.9427], ["N", 0.9519, 0.3119, 0.7993], ["O", 0.822, 0.8571, 0.7346], ["O", 0.3756, 0.6104, 0.7002], ["O", 0.2553, 0.4372, 0.8233]]}, "definitions": "The barrier for holes is the channel's valence edge less the insulator's, and that for electrons is the insulator's conduction edge less the channel's. By our own rule, the glass's valence edge passes over one filled level for every 20 anions, which in oxides usually puts it 0.2 to 0.7 eV under the highest, and with nitrogen can put it further. Its conduction edge passes over up to as many empty levels that are spread over fewer than ten atoms.", "run_times": ["r²SCAN and HSE06 on the channel's crystal (4 atoms): 11 s on 16 vCPUs (Intel Xeon).", "melt, quench and vibrations of the glass with PET-MAD, 6 runs (119 atoms): 1,652 to 2,579 s each on 4 vCPUs (AMD EPYC).", "r²SCAN relaxation of the glass in the DFT code, 6 runs (119 atoms): 101 to 241 s each on 16 vCPUs (AMD EPYC, Intel Xeon).", "levels of the glass in the DFT code, once with HSE06 and twice with dielectric-dependent PBE0, 6 runs (119 atoms): 208 to 285 s each on 16 vCPUs (AMD EPYC).", "melt and quench of the insulator on the channel with PET-MAD, 10 runs (301 atoms): 789 to 1,526 s each on 16 vCPUs (AMD EPYC, Intel Xeon).", "r²SCAN relaxation of the stack in the DFT code, 10 runs (391 atoms): 359 to 948 s each on 16 vCPUs (AMD EPYC, Intel Xeon)."]}